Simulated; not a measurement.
{"guest": "Si", "face": "Ir(211)", "about": "Si in place of Ir, from the face inwards. That bears on whether it gathers at the face of a growing film of Ir, or is buried in it. The face was cut from the crystal with a = 3.86 Å. It has (111) terraces three atoms wide, between (100) steps.", "method": "Plane-wave PAW DFT in VASP 6.6.1, with its usual datasets at 450 eV. rev-vdW-DF2 made the structures, from the proposals of the learned potential PET-MAD. RPBE, BEEF-vdW and r²SCAN+rVV10 are single points on those, with all lengths scaled to each one's own lattice. The face is an ideal one, in a small cell with no other defect, and energies are electronic unless they say otherwise. The slab is Ir56, 10.1 Å thick with its lowest 16 atoms held, in a cell of 0.73 nm² by 23.7 Å. Its k-mesh is 3×3 for structures and 4×4 shifted for energies, which are extrapolated from a Gaussian smearing of 0.2 eV, and have a dipole correction. The slab's runs have no spin, and each state was tested for a magnet from one start in rev-vdW-DF2. Against rev-vdW-DF2's, lengths are +0.7% in RPBE, +0.6% in BEEF-vdW, -0.4% in r²SCAN+rVV10. The guest is counted from solid Si, and the atom that it replaces from solid Ir.", "search": "One Ir atom was replaced in each of 4 of its planes. At each site, PET-MAD relaxed 32 starts up to 1.5 Å off the site, and DFT the lowest one or two that stayed within 2.4 Å of it and left the other atoms on theirs. Any structure in which whole planes of the film had slid was set aside, even if lower, since these values are for the unfaulted film. The guest may be lower between the atoms, on top of the face, or where a neighbour has filled the site, none of which is sought here, and nor is any barrier.", "known_errors": ["Our check against measurements, mostly quoted ones, had only lone atoms in pure metals, with no halogen and only two on a lattice site. It added the interstitials' zero-point energies. For the deepest H's energy against the enthalpy of solution in the bulk, in 14 cases (H), rev-vdW-DF2 was off by a mean 0.11 eV (24% of their mean size), and by 21% in the changes between them, which met our mark. The first figure is 42% in RPBE, 52% in BEEF-vdW and 23% in r²SCAN+rVV10. For the face's state against the deepest, beside the enthalpy of segregation, in 15 cases (C, S, Si and H), rev-vdW-DF2 was off by a mean 0.29 eV (23% of their mean size), and by 56% in the changes between them, which missed our mark. The first figure is 25% in RPBE, 25% in BEEF-vdW and 30% in r²SCAN+rVV10. Those on a lattice site were off by 0.70 eV (50%) and 0.75 eV (79%), against measurements that we had marked beforehand as weak.", "In random samples, the differences between a case's states and tops moved by a mean 0.01 eV (1% of their mean size) and at most 0.10 eV, in 174 cases, with two more k-points each way in rev-vdW-DF2. Lone atoms' formation energies then moved by a mean 0.01 eV (1% of their mean size) and at most 0.14 eV, in 171 cases. The Bader charges' grid wasn't tested.", "Our DFT code, a second code with its own datasets, differed on the energies between states and tops by a mean 0.02 eV (1% of their mean size) and at most 0.14 eV, in 122 cases, and in r²SCAN+rVV10 by a mean 0.02 eV (1% of their mean size) and at most 0.15 eV, in 122 cases. It didn't repeat the formation energies.", "On lattice sites, a larger slab moved those differences in rev-vdW-DF2 by a mean 0.11 eV (13% of their mean size) and at most 0.53 eV, in 18 cases, and the formation energies by a mean 0.09 eV (5% of their mean size) and at most 0.59 eV, in 20 cases.", "Between the atoms, a larger slab moved those differences in rev-vdW-DF2 by a mean 0.08 eV (4% of their mean size) and at most 0.37 eV, in 9 cases, and the formation energies by a mean 0.05 eV (4% of their mean size) and at most 0.20 eV, in 9 cases.", "With three times the starts, on the same potential, 1 of 119 states and 1 of 15 tops were new or over 0.05 eV lower."], "sites": [{"site_under_the_outermost_atoms_Å": 0.0, "the_guest_lies": "in the site", "formation_energy_eV": {"rev-vdW-DF2": -1.93, "RPBE": -1.77, "BEEF-vdW": -1.78, "r²SCAN+rVV10": -2.05, "range": "0.28 eV, 15% of their mean size", "signs": "agree"}, "energy_over_that_at_4.6_Å_eV": {"rev-vdW-DF2": -1.74, "RPBE": -1.53, "BEEF-vdW": -1.54, "r²SCAN+rVV10": -1.76, "range": "0.23 eV, 14% of their mean size", "signs": "agree"}, "in_rev-vdW-DF2": {"move_off_the_site_Å": 0.11, "height_over_the_clean_face's_outermost_atoms_Å": -0.11, "nearest_neighbours_Å": {"Ir": [2.53, 2.53, 2.62, 2.62, 2.64, 2.76, 2.76]}, "bader_charge_e": 0.65, "largest_move_of_a_film_atom_Å": 0.03, "it_and_its_neighbours_Å": "Si 0.00 0.00 -0.11; Ir 0.95 0.98 -2.24; Ir -0.77 -1.13 -2.24; Ir -0.81 2.42 -0.72; Ir -2.53 0.31 -0.72; Ir 1.80 -1.47 -1.36; Ir 1.76 2.13 0.01; Ir -1.74 -2.15 0.01"}}, {"site_under_the_outermost_atoms_Å": 0.7, "the_guest_lies": "in the site", "formation_energy_eV": {"rev-vdW-DF2": -1.41, "RPBE": -1.37, "BEEF-vdW": -1.38, "r²SCAN+rVV10": -1.57, "range": "0.20 eV, 14% of their mean size", "signs": "agree"}, "energy_over_that_at_4.6_Å_eV": {"rev-vdW-DF2": -1.23, "RPBE": -1.13, "BEEF-vdW": -1.14, "r²SCAN+rVV10": -1.27, "range": "0.14 eV, 12% of their mean size", "signs": "agree"}, "in_rev-vdW-DF2": {"move_off_the_site_Å": 0.12, "height_over_the_clean_face's_outermost_atoms_Å": -0.79, "nearest_neighbours_Å": {"Ir": [2.56, 2.56, 2.59, 2.59, 2.59, 2.6, 2.79, 2.8, 2.8]}, "bader_charge_e": 0.91, "largest_move_of_a_film_atom_Å": 0.18, "it_and_its_neighbours_Å": "Si 0.00 0.00 -0.79; Ir 0.79 -2.32 -0.03; Ir 2.43 -0.31 -0.03; Ir -2.51 0.28 -1.37; Ir -0.78 2.40 -1.37; Ir 0.92 0.99 -3.00; Ir -0.79 -1.10 -3.00; Ir 1.82 -1.49 -2.28; Ir 1.83 2.12 -0.71; Ir -1.71 -2.22 -0.71"}}, {"site_under_the_outermost_atoms_Å": 2.2, "the_guest_lies": "in the site", "formation_energy_eV": {"rev-vdW-DF2": -0.73, "RPBE": -0.79, "BEEF-vdW": -0.78, "r²SCAN+rVV10": -0.89, "range": "0.16 eV, 20% of their mean size", "signs": "agree"}, "energy_over_that_at_4.6_Å_eV": {"rev-vdW-DF2": -0.55, "RPBE": -0.55, "BEEF-vdW": -0.54, "r²SCAN+rVV10": -0.6, "range": "0.06 eV, 11% of their mean size", "signs": "agree"}, "in_rev-vdW-DF2": {"move_off_the_site_Å": 0.06, "height_over_the_clean_face's_outermost_atoms_Å": -2.28, "nearest_neighbours_Å": {"Ir": [2.52, 2.52, 2.62, 2.67, 2.67, 2.69, 2.69, 2.72, 2.76, 2.76, 2.83, 2.83]}, "bader_charge_e": 1.1, "largest_move_of_a_film_atom_Å": 0.14, "it_and_its_neighbours_Å": "Si 0.00 0.00 -2.28; Ir 0.81 1.03 -0.13; Ir -0.85 -1.00 -0.13; Ir 1.71 -1.39 -3.70; Ir -0.85 -1.08 -4.57; Ir 0.89 1.05 -4.57; Ir -2.56 0.34 -3.03; Ir -0.85 2.44 -3.03; Ir -1.73 1.41 -0.73; Ir -1.71 -2.17 -2.27; Ir 1.79 2.11 -2.27; Ir 0.90 -2.52 -1.36; Ir 2.65 -0.38 -1.36"}}, {"site_under_the_outermost_atoms_Å": 4.6, "the_guest_lies": "in the site", "formation_energy_eV": {"rev-vdW-DF2": -0.18, "RPBE": -0.24, "BEEF-vdW": -0.24, "r²SCAN+rVV10": -0.29, "range": "0.11 eV, 46% of their mean size", "signs": "agree"}, "in_rev-vdW-DF2": {"move_off_the_site_Å": 0.02, "height_over_the_clean_face's_outermost_atoms_Å": -4.61, "nearest_neighbours_Å": {"Ir": [2.67, 2.67, 2.68, 2.68, 2.69, 2.69, 2.71, 2.72, 2.73, 2.73, 2.75, 2.75]}, "bader_charge_e": 0.91, "largest_move_of_a_film_atom_Å": 0.05, "it_and_its_neighbours_Å": "Si 0.00 0.00 -4.61; Ir 0.88 1.02 -6.91; Ir -0.83 -1.07 -6.91; Ir 0.87 1.03 -2.29; Ir -0.83 -1.06 -2.29; Ir -0.84 2.44 -5.36; Ir -2.56 0.34 -5.36; Ir 1.73 -1.42 -6.13; Ir -1.73 1.41 -3.04; Ir 0.87 -2.46 -3.79; Ir 2.58 -0.36 -3.79; Ir 1.75 2.12 -4.60; Ir -1.73 -2.14 -4.60"}}], "run_times": ["rev-vdW-DF2 single points on a crystal at several volumes in VASP, 2 runs (1 to 2 atoms): 359 to 395 s each on 16 vCPUs (AMD EPYC).", "RPBE single points on a crystal at several volumes in VASP, 2 runs (1 to 2 atoms): 23 to 35 s each on 16 vCPUs (AMD EPYC).", "BEEF-vdW single points on a crystal at several volumes in VASP, 2 runs (1 to 2 atoms): 226 to 395 s each on 16 vCPUs (AMD EPYC, Intel Xeon).", "r²SCAN+rVV10 single points on a crystal at several volumes in VASP, 2 runs (1 to 2 atoms): 80 to 367 s each on 16 vCPUs (AMD EPYC).", "a search with the learned potential PET-MAD, 5 runs (56 atoms): 40 to 116 s each on 16 vCPUs (AMD EPYC, Intel Xeon).", "rev-vdW-DF2 relaxation of a slab in VASP, with the learned potential PET-MAD choosing the steps, 6 runs (56 atoms): 570 to 1,118 s each on 16 vCPUs (AMD EPYC, Intel Xeon).", "rev-vdW-DF2 single point on a slab in VASP, with Bader's charges by critic2, 5 runs (56 atoms): 562 to 738 s each on 16 vCPUs (AMD EPYC, Intel Xeon).", "RPBE, BEEF-vdW and r²SCAN+rVV10 single points on a slab in VASP, 5 runs (56 atoms): 1,836 to 5,897 s each on 16 vCPUs (AMD EPYC, Intel Xeon).", "rev-vdW-DF2 test for spin in VASP, 5 runs (56 atoms): 1,504 to 3,102 s each on 16 vCPUs (AMD EPYC, Intel Xeon)."]}